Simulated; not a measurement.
{"series": "Ions by the loss of X from In(OEt)X, in the gas", "what_changes": "the ligand X", "about": "These values are gathered from the members' own records, and the series may have further members that aren't given here. A pair of members is compared in the methods that have both. The methods disagree on it if two put it in opposite orders, each by more than any stated margin, and it's otherwise too close to tell if one is within that margin. Signs are counted likewise. A percentage is null where the mean size is within the margin. Agreement between methods doesn't show that they're right.", "quantities": [{"quantity": "the threshold at 0 K of dissociative attachment, with the electron on what is lost, in eV", "methods_and_checks": ["A threshold is the least energy that an electron has to bring for the parts at rest, with no barrier or resonance calculated, and a negative one means that the step gives out energy. Single points in PySCF, in a triple-zeta basis with diffuse functions (quadruple zeta for CCSD(T)), on ωB97X-D3(BJ) structures, with a shared spin–orbit shift and, unless the value is vertical, zero-point energy. A member may never have been made. Each ion has the lowest form that any start reached. Other isomers weren't searched for, and may lie lower. Thresholds of attachment aren't checked against measurements."], "members": [{"member": "e⁻ + InH(OEt) → In(OEt) + H⁻ (X = H)", "ωB97M-V": 0.14, "PBE0-D3(BJ)": 0.3, "r²SCAN-D4": 0.35, "B2GP-PLYP-D3(BJ)": 0.23, "CCSD(T)": 0.1}, {"member": "e⁻ + InMe(OEt) → In(OEt) + CH3⁻ (X = Me)", "ωB97M-V": 0.61, "PBE0-D3(BJ)": 0.75, "r²SCAN-D4": 0.77, "B2GP-PLYP-D3(BJ)": 0.58, "CCSD(T)": 0.54}, {"member": "e⁻ + InCl(OEt) → In(OEt) + Cl⁻ (X = Cl)", "ωB97M-V": -1.54, "PBE0-D3(BJ)": -1.41, "r²SCAN-D4": -1.31, "B2GP-PLYP-D3(BJ)": -1.57, "CCSD(T)": -1.58}], "agreement": {"margin": 0.05, "all methods": {"on_each_member's_sign": {"agree": 3, "disagree": 0}, "on_each_pair's_order": {"agree": 3, "disagree": 0}}, "PBE0-D3(BJ) against ωB97M-V": {"on_each_member's_sign": {"agree": 3, "disagree": 0}, "on_each_pair's_order": {"agree": 3, "disagree": 0}, "mean_difference": 0.143, "mean_absolute_difference_as_percent_of_the_mean_size": 18.8, "mean_absolute_difference_in_changes_between_members_as_percent_of_their_mean_size": 1.4}, "r²SCAN-D4 against ωB97M-V": {"on_each_member's_sign": {"agree": 3, "disagree": 0}, "on_each_pair's_order": {"agree": 3, "disagree": 0}, "mean_difference": 0.2, "mean_absolute_difference_as_percent_of_the_mean_size": 26.2, "mean_absolute_difference_in_changes_between_members_as_percent_of_their_mean_size": 3.3}, "B2GP-PLYP-D3(BJ) against ωB97M-V": {"on_each_member's_sign": {"agree": 3, "disagree": 0}, "on_each_pair's_order": {"agree": 3, "disagree": 0}, "mean_difference": 0.01, "mean_absolute_difference_as_percent_of_the_mean_size": 6.6, "mean_absolute_difference_in_changes_between_members_as_percent_of_their_mean_size": 5.6}, "CCSD(T) against ωB97M-V": {"on_each_member's_sign": {"agree": 3, "disagree": 0}, "on_each_pair's_order": {"agree": 3, "disagree": 0}, "mean_difference": -0.05, "mean_absolute_difference_as_percent_of_the_mean_size": 6.6, "mean_absolute_difference_in_changes_between_members_as_percent_of_their_mean_size": 1.4}}}, {"quantity": "the threshold at 0 K of dissociative ionisation, in eV", "methods_and_checks": ["A threshold is the least energy that an electron has to bring for the parts at rest, with no barrier or resonance calculated, and a negative one means that the step gives out energy. Single points in PySCF, in a triple-zeta basis with diffuse functions (quadruple zeta for CCSD(T)), on ωB97X-D3(BJ) structures, with a shared spin–orbit shift and, unless the value is vertical, zero-point energy. A member may never have been made. Each ion has the lowest form that any start reached. Other isomers weren't searched for, and may lie lower. The check that follows covers only the members that are marked as within it. On 16 measured thresholds of dissociative ionisation (of halomethanes, three hydrides and three carbonyls), ωB97M-V is off by a mean of 0.25 eV (2.1%), which passes the limit of 3% that was set beforehand, as do its trends."], "members": [{"member": "e⁻ + InH(OEt) → In(OEt)⁺ + H + 2 e⁻ (X = H)", "ωB97M-V": 9.09, "PBE0-D3(BJ)": 8.94, "r²SCAN-D4": 9.16, "B2GP-PLYP-D3(BJ)": 9.02, "CCSD(T)": 9.17}, {"member": "e⁻ + InMe(OEt) → In(OEt)⁺ + CH3 + 2 e⁻ (X = Me)", "ωB97M-V": 8.84, "PBE0-D3(BJ)": 8.74, "r²SCAN-D4": 8.77, "B2GP-PLYP-D3(BJ)": 8.82, "CCSD(T)": 8.93}, {"member": "e⁻ + InCl(OEt) → In(OEt)⁺ + Cl + 2 e⁻ (X = Cl)", "ωB97M-V": 10.22, "PBE0-D3(BJ)": 10.18, "r²SCAN-D4": 10.4, "B2GP-PLYP-D3(BJ)": 10.22, "CCSD(T)": 10.28}], "agreement": {"margin": 0.05, "all methods": {"on_each_member's_sign": {"agree": 3, "disagree": 0}, "on_each_pair's_order": {"agree": 3, "disagree": 0}}, "PBE0-D3(BJ) against ωB97M-V": {"on_each_member's_sign": {"agree": 3, "disagree": 0}, "on_each_pair's_order": {"agree": 3, "disagree": 0}, "mean_difference": -0.0967, "mean_absolute_difference_as_percent_of_the_mean_size": 1.0, "mean_absolute_difference_in_changes_between_members_as_percent_of_their_mean_size": 8.0}, "r²SCAN-D4 against ωB97M-V": {"on_each_member's_sign": {"agree": 3, "disagree": 0}, "on_each_pair's_order": {"agree": 3, "disagree": 0}, "mean_difference": 0.06, "mean_absolute_difference_as_percent_of_the_mean_size": 1.1, "mean_absolute_difference_in_changes_between_members_as_percent_of_their_mean_size": 18.1}, "B2GP-PLYP-D3(BJ) against ωB97M-V": {"on_each_member's_sign": {"agree": 3, "disagree": 0}, "on_each_pair's_order": {"agree": 3, "disagree": 0}, "mean_difference": -0.03, "mean_absolute_difference_as_percent_of_the_mean_size": 0.3, "mean_absolute_difference_in_changes_between_members_as_percent_of_their_mean_size": 5.1}, "CCSD(T) against ωB97M-V": {"on_each_member's_sign": {"agree": 3, "disagree": 0}, "on_each_pair's_order": {"agree": 3, "disagree": 0}, "mean_difference": 0.0767, "mean_absolute_difference_as_percent_of_the_mean_size": 0.8, "mean_absolute_difference_in_changes_between_members_as_percent_of_their_mean_size": 2.2}}}, {"quantity": "the threshold at 0 K of dissociative attachment, with the electron on what remains, in eV", "methods_and_checks": ["A threshold is the least energy that an electron has to bring for the parts at rest, with no barrier or resonance calculated, and a negative one means that the step gives out energy. Single points in PySCF, in a triple-zeta basis with diffuse functions (quadruple zeta for CCSD(T)), on ωB97X-D3(BJ) structures, with a shared spin–orbit shift and, unless the value is vertical, zero-point energy. A member may never have been made. Each ion has the lowest form that any start reached. Other isomers weren't searched for, and may lie lower. Thresholds of attachment aren't checked against measurements."], "members": [{"member": "e⁻ + InH(OEt) → In(OEt)⁻ + H (X = H)", "ωB97M-V": 0.76, "PBE0-D3(BJ)": 0.63, "r²SCAN-D4": 0.71, "B2GP-PLYP-D3(BJ)": 0.61, "CCSD(T)": 0.65}, {"member": "e⁻ + InMe(OEt) → In(OEt)⁻ + CH3 (X = Me)", "ωB97M-V": 0.51, "PBE0-D3(BJ)": 0.42, "r²SCAN-D4": 0.32, "B2GP-PLYP-D3(BJ)": 0.41, "CCSD(T)": 0.41}, {"member": "e⁻ + InCl(OEt) → In(OEt)⁻ + Cl (X = Cl)", "ωB97M-V": 1.9, "PBE0-D3(BJ)": 1.86, "r²SCAN-D4": 1.94, "B2GP-PLYP-D3(BJ)": 1.81, "CCSD(T)": 1.76}], "agreement": {"margin": 0.05, "all methods": {"on_each_member's_sign": {"agree": 3, "disagree": 0}, "on_each_pair's_order": {"agree": 3, "disagree": 0}}, "PBE0-D3(BJ) against ωB97M-V": {"on_each_member's_sign": {"agree": 3, "disagree": 0}, "on_each_pair's_order": {"agree": 3, "disagree": 0}, "mean_difference": -0.0867, "mean_absolute_difference_as_percent_of_the_mean_size": 8.2, "mean_absolute_difference_in_changes_between_members_as_percent_of_their_mean_size": 6.5}, "r²SCAN-D4 against ωB97M-V": {"on_each_member's_sign": {"agree": 3, "disagree": 0}, "on_each_pair's_order": {"agree": 3, "disagree": 0}, "mean_difference": -0.0667, "mean_absolute_difference_as_percent_of_the_mean_size": 8.8, "mean_absolute_difference_in_changes_between_members_as_percent_of_their_mean_size": 16.5}, "B2GP-PLYP-D3(BJ) against ωB97M-V": {"on_each_member's_sign": {"agree": 3, "disagree": 0}, "on_each_pair's_order": {"agree": 3, "disagree": 0}, "mean_difference": -0.113, "mean_absolute_difference_as_percent_of_the_mean_size": 10.7, "mean_absolute_difference_in_changes_between_members_as_percent_of_their_mean_size": 4.3}, "CCSD(T) against ωB97M-V": {"on_each_member's_sign": {"agree": 3, "disagree": 0}, "on_each_pair's_order": {"agree": 3, "disagree": 0}, "mean_difference": -0.117, "mean_absolute_difference_as_percent_of_the_mean_size": 11.0, "mean_absolute_difference_in_changes_between_members_as_percent_of_their_mean_size": 2.9}}}]}